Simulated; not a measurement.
{"material": "amorphous Zr oxynitride with 45% N", "nominal_atomic_percent": {"N": 27.91, "O": 34.11, "Zr": 37.98}, "how_its_cells_were_made": "The learned potential PET-MAD-S 1.6 cooled 6 melts of about 100 atoms (starting temperature 3900 to 4300 K) at 87 to 280 K/ps, with its pressure corrected to DFT's, to 45% of their starting temperature, and then to 300 K in a few ps. VASP, in r²SCAN+rVV10 without spin, then relaxed each glass's atoms and volume at 0 K. Springs kept the hot anions from pairing. So fast a quench leaves more disorder than a real glass has, and the composition may really crystallise or unmix.", "cells": 6, "density": {"method": "The volume that VASP's r²SCAN+rVV10 gave after the learned potential's quench.", "known_error": "It was 4% from the measured density (root mean square) in 45 oxide glasses and dense films.", "g_per_cm3": 5.64}, "thermal_conductivity": {"method": "Calculated by the harmonic theory of Allen and Feldman, in r²SCAN+rVV10 without spin, by our plane-wave PAW DFT code. That relaxed each cell's atoms again at its volume, to 0.003 eV/Å, and found its force constants by perturbation theory, at 500 eV and Γ. They were interpolated to 4×4×4 wavevectors, with the long-ranged forces of the Born charges. A mode's diffusivity sums its couplings to the others by the heat flux, and we gave that sum's delta function a Gaussian's standard deviation of 1.1 meV, which is four spacings of the lower half of the modes. The modes have Bose–Einstein statistics, and the structure is frozen at every temperature. Anharmonicity, the long free paths of sound waves, any electrons' heat and a film's interfaces are left out.", "known_error": "It usually reads low, and it failed its check on films. For about 55 bulk oxide glasses at room temperature, it gave a median 0.8 of the measured value, and 0.65 to 1.1 for eight in ten. About a quarter of those were measured as diffusivities, which we multiplied by our own heat capacities. For 19 oxide and nitride films the median was 0.8 too, but that range was 0.5 to 1.6, and it predicted the changes between one laboratory's films no better than assuming none. In–Zn and In–Ga–Zn oxides read 0.45 to 0.75, and no oxide of Hf or Zr could be checked. Other temperatures are nearly unchecked, and the cold values can be much lower still, as Si₃N₄'s was at 100 K.", "numerical_tests": "In tests on three to fourteen oxide cells each, other k-points, a higher cutoff or HSE06 moved the value at 300 K by under 2%. Twice the atoms moved Al₂O₃'s by 2%, and SiO₂'s by −1 ± 8%. VASP's force constants, with our own sum, agreed within 3% in two cells.", "at_300_k_w_per_m_k": 1.04, "its_standard_error_over_the_cells": 0.01, "by_cell_at_300_k_w_per_m_k": {"1": 1.01, "2": 1.03, "3": 1.08, "4": 1.04, "5": 1.06, "6": 1.04}, "thermal_diffusivity_at_300_k_mm2_per_s": 0.43, "by_temperature_w_per_m_k": {"100 K": 0.513, "150 K": 0.722, "200 K": 0.869, "250 K": 0.971, "300 K": 1.04, "400 K": 1.13, "500 K": 1.18, "600 K": 1.2}}, "minimum_thermal_conductivity": {"method": "Cahill and Pohl's formula, for comparison, with the speeds of sound from Voigt's averages of VASP's r²SCAN+rVV10 elastic constants. For those a learned potential proposed how the ions follow a strain.", "known_error": "For about 75 oxides and nitrides, the value at 300 K was a median 1.0 times the measured one, and 0.7 to 1.6 for eight in ten. Such cells' Young's moduli average about a fifth under the measured ones, so the speeds are probably a tenth low.", "longitudinal_and_transverse_speeds_km_per_s": [6.21, 3.24], "at_300_k_w_per_m_k": 1.1, "at_high_temperature_w_per_m_k": 1.3}, "thermodynamics": {"method": "Our harmonic sums over the same r²SCAN+rVV10 modes of our DFT code, at constant volume.", "known_error": "They weren't checked against measurements. They leave out anharmonicity, expansion, the glass transition and the configurational entropy.", "heat_capacity_j_per_g_k": {"100 K": 0.167, "150 K": 0.262, "200 K": 0.336, "250 K": 0.39, "300 K": 0.43, "400 K": 0.479, "500 K": 0.507, "600 K": 0.523}, "vibrational_entropy_at_300_k_j_per_k_and_mole_of_atoms": 18.9, "zero_point_energy_mev_per_atom": 68.2}, "vibrations": {"method": "Our sums over the same harmonic r²SCAN+rVV10 modes and Allen–Feldman diffusivities of our DFT code, with the cells pooled. A participation ratio is 1 where all atoms share a mode's energy equally.", "known_error": "They weren't checked against measurements. In four cells of various glasses, VASP's wavenumbers agreed within about 5 cm⁻¹ (root mean square). So small a cell describes the lowest band poorly, and overstates a localised mode's participation ratio.", "columns": ["per cent of the modes", "their mean diffusivity in mm²/s", "per cent of the conductivity at 300 K", "their mean participation ratio at Γ", "per cent of the infrared intensity at Γ, by the Born charges of every cell"], "by_wavenumber_per_cm": {"0 to 50": [1.0, 1.591, 4.7, 0.18, 0.1], "50 to 100": [5.4, 0.712, 11.6, 0.3, 0.9], "100 to 150": [9.2, 0.541, 14.9, 0.31, 1.9], "150 to 200": [9.8, 0.507, 14.3, 0.34, 3.3], "200 to 250": [8.8, 0.458, 11.3, 0.4, 6.3], "250 to 300": [8.6, 0.403, 9.2, 0.42, 10.1], "300 to 350": [8.3, 0.327, 6.9, 0.43, 15.2], "350 to 400": [7.5, 0.34, 6.0, 0.38, 16.1], "400 to 450": [7.4, 0.349, 5.7, 0.35, 14.2], "450 to 500": [7.5, 0.322, 4.9, 0.33, 10.9], "500 to 550": [6.9, 0.292, 3.7, 0.32, 7.6], "550 to 600": [5.5, 0.266, 2.5, 0.29, 5.7], "600 to 650": [3.0, 0.226, 1.0, 0.27, 2.3], "650 to 700": [3.7, 0.295, 1.5, 0.26, 1.7], "700 to 750": [3.9, 0.269, 1.3, 0.23, 1.4], "750 to 800": [2.5, 0.177, 0.5, 0.13, 1.3], "800 to 850": [1.0, 0.098, 0.1, 0.06, 0.6], "850 to 900": [0.1, 0.063, 0.0, 0.03, 0.1], "900 to 950": [0.1, 0.047, 0.0, 0.02, 0.1]}}, "dielectric_response": {"method": "Perturbation theory in r²SCAN+rVV10 by our DFT code, on a shifted 2×2×2 mesh, with the ions' part from the harmonic modes at Γ. One soft mode can dominate that part in a cell, so these are medians over every cell.", "known_error": "These weren't themselves checked against measurements. In 356 oxide cells both constants were a median 2% above those of a method in VASP, whose static constant erred by about 25% against measured oxides. That one was 1.6 to 1.8 times too high for five of nine films with much La or Zr, and only 0.4 to 0.6 of the four highest measured constants, those of Nb₂O₅, SrTa₂O₆, LaLuO₃ and a bismuth borate.", "electronic_dielectric_constant": 6.47, "static_dielectric_constant": 31.0, "mean_born_charges_e": {"N": -3.49, "O": -2.82, "Zr": 5.1}}, "notes_on_the_results": {"remarks": ["4 of the 6 melts showed Bragg peaks at first, and ended amorphous only when cooled again, faster."]}, "run_times": ["r²SCAN+rVV10 relaxation, perturbation theory with a field and Allen–Feldman sums in our DFT code, 6 runs (100 atoms): 509 to 656 s each on 16 vCPUs (AMD EPYC)."]}